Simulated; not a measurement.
{"formula": "Hf2Fe3Zn", "space_group": "P6_3/mmc", "property": "relaxed structure and formation energy", "method": {"name": "r²SCAN", "program": "dft", "known_error": "On magnetic metals in our tests, it missed measured formation enthalpies by 0.08 eV per atom and volumes by 2% on average. Its competing phases and elements may have used any of our builds. Put on one zero, their energies agreed within 0.13 meV per atom in nine of ten, but about one magnetic run in fifty ended in another state."}, "notes": ["A learned potential took the relaxation's first steps, and DFT finished it. No distortion of lower symmetry was looked for, except any that an order of spins or orbitals brings, so the crystal may be unstable against one.", "The values with spin–orbit coupling rest on a further run, with no atom moved and the spins started along c. All the others leave it out.", "The hull is built from a list of measured and predicted phases of these elements, in the same method. Most of those were relaxed by a learned potential and then loosely by DFT, which in a few left the potential's cell as it was.", "In our tests the cohesive energies of 22 transition metals missed by 0.4 eV per atom on average, and a compound carries its elements' errors in proportion.", "The states at the Fermi level are averaged over about 0.1 eV.", "The formation energy is relative to hcp Hf, ferromagnetic bcc Fe and hcp Zn.", "Our list of phases has no other structure of this formula, so none was compared.", "r²SCAN puts the magnetic metals Cr, Fe and Co too low in energy beside many of their compounds, so one that has been made can seem unstable, most of all where that element is among its competing phases. In our tests, the formation energies of CoSb, Co₂P, Zr₂Co, HfCo₂, FeGe, FeSi and Cr₃Si lay about 0.1 to 0.2 eV per atom above measured ones, but those of Pt's alloys with Cr or Fe (CrPt₃, FePt, FePt₃ and Fe₃Pt) lay about as far below.", "r²SCAN can give a metal moments that are too large, or that the real one lacks, and can choose the wrong order."], "structure": {"cell": {"a": 4.987, "c": 8.166}, "sites": [["Hf", "4f", "1/3", "2/3", 0.0626], ["Fe", "6h", 0.8292, 0.6584, 0.25], ["Zn", "2a", 0, 0, 0]], "relaxed_in": "r²SCAN", "before_relaxation": {"source": "a calculated one from the Alexandria database", "space_group": "P6_3/mmc", "cell": {"a": 4.97, "c": 8.115}, "sites": [["Hf", "4f", "1/3", "2/3", 0.0662], ["Fe", "6h", 0.8275, 0.655, 0.25], ["Zn", "2a", 0, 0, 0]]}}, "values": {"formation_energy_eV_per_atom": -0.205, "energy_above_hull_meV_per_atom": 59, "cohesive_energy_eV_per_atom": 4.9, "band_gap_eV": 0.0, "states_at_fermi_level_per_eV_per_atom": 0.53, "unenhanced_sommerfeld_coefficient_mJ_per_K2_per_mol_of_atoms": 1.24, "density_g_per_cm3": 11.14, "volume_Å3_per_atom": 14.66, "magnetic_order": "antiferromagnetic", "kind_of_order_is_decided_in_this_method": true, "net_moment_μB_per_formula_unit": 0.0, "formation_energy_with_spin_orbit_eV_per_atom": -0.209, "band_gap_with_spin_orbit_eV": 0.0, "states_at_fermi_level_with_spin_orbit_per_eV_per_atom": 0.53, "dimensions_of_bonding": 3, "is_polar": false, "nearest_neighbours_Å": {"Fe–Fe": 2.43, "Fe–Zn": 2.52, "Hf–Fe": 2.91}, "neighbours": {"Hf": "9 Fe (3 at 2.91 and 6 at 2.93 Å), 3 Zn at 2.92 Å and 4 Hf at 3.06 Å", "Fe": "4 Fe (2 at 2.43 and 2 at 2.56 Å), 2 Zn at 2.52 Å and 6 Hf (2 at 2.91 and 4 at 2.93 Å) [icosahedron]", "Zn": "6 Fe at 2.52 Å and 6 Hf at 2.92 Å [icosahedron]"}, "lowest_mixture_of_other_formulas": [{"formula": "HfFe2", "space_group": "Fd-3m", "share_of_atoms": 0.75, "formation_energy_eV_per_atom": -0.256, "structure_is_from": "the Materials Project"}, {"formula": "HfZn2", "space_group": "Fd-3m", "share_of_atoms": 0.25, "formation_energy_eV_per_atom": -0.288, "structure_is_from": "the Materials Project"}], "energy_above_that_mixture_meV_per_atom": 59}, "run_times": {"relaxation_and_ground_state": ["The learned potential PET-OMat, first guess at the structure, which DFT may not use (12 atoms): 7 s on 4 vCPUs (AMD EPYC).", "r²SCAN single point, 3 runs (12 atoms, spin-polarised): from 57 s (75 k-points) to 99 s (320 k-points, light settings) on 4 vCPUs (Intel Xeon), summing to 4.1 min.", "r²SCAN relaxation, 3 runs (12 atoms, 320 k-points, spin-polarised): from 16 s (7 steps) to 47 s (5 steps) on 16 vCPUs, summing to 1.7 min.", "r²SCAN single point, 5 runs (12 atoms, light settings): from 20 s (320 k-points) to 55 s (320 k-points, spin-polarised) on 4 vCPUs (Intel Xeon), summing to 3.3 min.", "r²SCAN single point, 16 runs (spin-polarised): from 14 s (12 atoms, 600 k-points) to 33 s (24 atoms, 160 k-points, light settings) on 16 vCPUs, summing to 5.9 min.", "r²SCAN single point with band energies (12 atoms, 600 k-points, bands at 125 k-points, spin-polarised): 72 s on 16 vCPUs (Intel Xeon).", "r²SCAN single point with density of states (12 atoms, 144 k-points, 1,152-point k-mesh for the density of states, spin-polarised): 15 s on 16 vCPUs (AMD EPYC).", "r²SCAN+SOC single point with density of states (12 atoms, 144 k-points, 1,152-point k-mesh for the density of states): 99 s on 16 vCPUs (Intel Xeon).", "Together these used 3.3 vCPU-hours."]}}